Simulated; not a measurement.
{"material": "amorphous Hf₀.₉La₀.₁O₁.₉₅ on GaAs", "family": "amorphous insulators on silicon, germanium and other cubic channels", "design": {"channel": "GaAs", "host": "Hf", "guest": "La", "share": 0.1, "nitrogen": 0}, "what": "one periodic stack of amorphous Hf₀.₉La₀.₁O₁.₉₅ and GaAs(001), with two interfaces", "formula": "Ga48Hf38La4As40O94", "method": "A stack is periodic, with two abrupt interfaces on GaAs(001), and has no native oxide, interlayer, hydrogen or fixed charge. Both of the channel's faces end in Ga. The insulator has just enough extra anions to take the electrons of the faces' cut bonds. The insulator was melted and quenched between the faces by the learned potential PET-MAD, with every mass set to 25 u, under restraints that keep the channel whole, its back bonds free of anions, the anions apart and the film unpolarised. Then r²SCAN relaxed it for up to about eight steps at one k-point, with the channel's inner planes held, and lined up the two sides by the potentials at their atoms. The insulator's edges are medians over 6 cells of the glass alone, which PET-MAD quenched and r²SCAN relaxed. They are from PBE0 with 1/ε∞ of exact exchange, in one snapshot of PET-MAD's zero-point and 300 K vibrations. The channel's edges are HSE06's at r²SCAN's lattice, with the valence edge raised as spin–orbit coupling raises r²SCAN's. The code is our DFT code, but for the channel's lattice and spin–orbit shift and the glass's ε∞, which are VASP's.", "check_against_measurements": {"summary": "This method failed its check, against internal photoemission from one group on 12 channels and photoemission from seven groups on silicon. Between channels, a change in the insulator's conduction edge over the channel's valence edge was 0.68 eV off (root mean square), where 0.5 was allowed and predicting no change gives 0.70. A change of insulator was 0.69 eV off for electrons, against 0.64, and 0.87 for holes, against 0.92. Without silica, both were about twice as far off as predicting no change. Against internal photoemission, the conduction edges of insulators other than silica lay 0.5 eV too low on silicon, on average, and 0.5 eV too high on germanium. Barriers for holes were 0.7 eV too high on average, and Al₂O₃'s and HfO₂'s on silicon 0.9 to 2.3 eV too high. Nine of the alloy channels weren't compared, SiGe among them. The channel's gap, which the barrier for electrons subtracts, is unchecked, as are the density, the permittivity and the bonds.", "properties": {}}, "caveats": ["The potential feels no long-range field, and it sets where the ions near the interface end up, and so the interface's dipole. Melting eight pairs again in r²SCAN moved their mean barriers by up to 0.7 eV, and the standard errors leave that out.", "A stack has a gap if r²SCAN gives it over 0.3 eV at its one k-point. The others are averaged in, and the mean is unsound if they are the majority.", "By our own rule, a cell is partly crystallised if its cations' strongest Bragg peak is over half a perfect crystal's. Glassy ones have 0.15 to 0.4 of it, and some lie between.", "The hybrid's gaps of these glasses can miss those of real films by about 2 eV either way. Silica's is 9.9 eV against a measured 8.9 (Afanas'ev and Stesmans, 2000)."], "this_stack": {"electron_barrier_ev": 1.681, "hole_barrier_ev": 3.165, "r2scan_gap_at_one_k_point_ev": 1.815}, "mean_of_all_stacks": {"electron_barrier_ev": 1.984, "hole_barrier_ev": 2.861, "percent_with_a_gap": 100.0}, "partly_crystallised": false, "strongest_bragg_peak_of_the_cations": 0.237, "mean_atom_of_the_channel_faces": {"bonds_to_insulator_anions": 2.0, "bonds_to_insulator_cations": 0.0, "bonds_along_the_face": 0.0, "share_with_under_four_bonds": 0.0}, "largest_force_left_ev_angstrom": 0.11, "quench_ps": 13.8, "structure_from_learned_potential": {"lattice_angstrom": [[11.336, 0.0, 0.0], [0.0, 11.336, 0.0], [0.0, 0.0, 30.505]], "sites_fractional": [["Ga", 0.9559, 0.0014, 0.4681], ["Ga", 0.2619, 0.2572, 0.4629], ["Ga", 0.0384, 0.5308, 0.47], ["Ga", 0.2449, 0.7548, 0.4586], ["Ga", 0.5086, 0.0243, 0.4691], ["Ga", 0.7314, 0.2326, 0.4627], ["Ga", 0.4721, 0.4728, 0.4708], ["Ga", 0.775, 0.7727, 0.4736], ["As", 0.1252, 0.3789, 0.4193], ["As", 0.3751, 0.1229, 0.4188], ["As", 0.1116, 0.8883, 0.4206], ["As", 0.3805, 0.6247, 0.4205], ["As", 0.619, 0.3786, 0.4217], ["As", 0.8688, 0.1303, 0.4145], ["As", 0.6209, 0.8708, 0.4246], ["As", 0.8815, 0.6297, 0.4257], ["Ga", 0.0017, 0.254, 0.3717], ["Ga", 0.2458, 0.9992, 0.3724], ["Ga", 0.9994, 0.7519, 0.3733], ["Ga", 0.2524, 0.5018, 0.3725], ["Ga", 0.5018, 0.2516, 0.372], ["Ga", 0.7431, 0.9944, 0.3732], ["Ga", 0.5032, 0.7511, 0.3737], ["Ga", 0.7516, 0.5036, 0.3753], ["As", 0.125, 0.125, 0.3252], ["As", 0.375, 0.375, 0.3252], ["As", 0.125, 0.625, 0.3252], ["As", 0.375, 0.875, 0.3252], ["As", 0.625, 0.125, 0.3252], ["As", 0.875, 0.375, 0.3252], ["As", 0.625, 0.625, 0.3252], ["As", 0.875, 0.875, 0.3252], ["Ga", 0.0, 0.0, 0.2787], ["Ga", 0.25, 0.25, 0.2787], ["Ga", 0.0, 0.5, 0.2787], ["Ga", 0.25, 0.75, 0.2787], ["Ga", 0.5, 0.0, 0.2787], ["Ga", 0.75, 0.25, 0.2787], ["Ga", 0.5, 0.5, 0.2787], ["Ga", 0.75, 0.75, 0.2787], ["As", 0.125, 0.375, 0.2323], ["As", 0.375, 0.125, 0.2323], ["As", 0.125, 0.875, 0.2323], ["As", 0.375, 0.625, 0.2323], ["As", 0.625, 0.375, 0.2323], ["As", 0.875, 0.125, 0.2323], ["As", 0.625, 0.875, 0.2323], ["As", 0.875, 0.625, 0.2323], ["Ga", 0.0, 0.25, 0.1858], ["Ga", 0.25, 0.0, 0.1858], ["Ga", 0.0, 0.75, 0.1858], ["Ga", 0.25, 0.5, 0.1858], ["Ga", 0.5, 0.25, 0.1858], ["Ga", 0.75, 0.0, 0.1858], ["Ga", 0.5, 0.75, 0.1858], ["Ga", 0.75, 0.5, 0.1858], ["As", 0.125, 0.125, 0.1394], ["As", 0.375, 0.375, 0.1394], ["As", 0.125, 0.625, 0.1394], ["As", 0.375, 0.875, 0.1394], ["As", 0.625, 0.125, 0.1394], ["As", 0.875, 0.375, 0.1394], ["As", 0.625, 0.625, 0.1394], ["As", 0.875, 0.875, 0.1394], ["Ga", 0.0013, 0.9991, 0.0928], ["Ga", 0.2529, 0.2519, 0.0888], ["Ga", 0.0023, 0.4985, 0.0923], ["Ga", 0.2519, 0.7475, 0.0916], ["Ga", 0.4928, 0.008, 0.0934], ["Ga", 0.7497, 0.251, 0.0952], ["Ga", 0.5027, 0.4951, 0.0902], ["Ga", 0.7553, 0.7451, 0.0937], ["As", 0.1282, 0.3869, 0.0419], ["As", 0.3814, 0.1282, 0.0396], ["As", 0.1192, 0.8693, 0.0453], ["As", 0.3818, 0.6256, 0.0431], ["As", 0.6338, 0.3653, 0.0443], ["As", 0.8728, 0.1287, 0.0501], ["As", 0.6259, 0.8772, 0.0543], ["As", 0.8745, 0.6181, 0.043], ["Ga", 0.9783, 0.269, 0.0043], ["Ga", 0.2692, 0.9693, 0.0019], ["Ga", 0.0116, 0.7277, 0.9962], ["Ga", 0.2344, 0.5394, 0.9933], ["Ga", 0.5438, 0.2239, 0.9908], ["Ga", 0.7332, 0.0092, 0.0084], ["Ga", 0.5052, 0.7708, 0.0037], ["Ga", 0.7719, 0.4704, 0.9956], ["Hf", 0.9722, 0.8282, 0.7881], ["Hf", 0.4152, 0.8604, 0.5571], ["O", 0.6336, 0.4429, 0.8266], ["O", 0.8199, 0.6257, 0.7109], ["O", 0.3376, 0.405, 0.7264], ["O", 0.3901, 0.8712, 0.9814], ["Hf", 0.5146, 0.5894, 0.8325], ["Hf", 0.7509, 0.1912, 0.65], ["O", 0.607, 0.1545, 0.6135], ["Hf", 0.1096, 0.7271, 0.9015], ["Hf", 0.374, 0.3625, 0.9084], ["O", 0.0077, 0.1802, 0.9551], ["Hf", 0.8666, 0.9315, 0.6627], ["Hf", 0.2229, 0.8006, 0.7278], ["O", 0.2484, 0.07, 0.6066], ["O", 0.236, 0.9572, 0.6995], ["O", 0.7948, 0.0775, 0.6991], ["O", 0.346, 0.3807, 0.4885], ["O", 0.1831, 0.4571, 0.6364], ["La", 0.4442, 0.8962, 0.9089], ["O", 0.311, 0.2088, 0.9293], ["O", 0.1442, 0.2531, 0.6824], ["Hf", 0.7631, 0.0241, 0.7591], ["Hf", 0.585, 0.6473, 0.5522], ["Hf", 0.289, 0.6323, 0.6318], ["O", 0.8222, 0.0443, 0.6152], ["O", 0.6122, 0.8536, 0.5791], ["O", 0.4714, 0.0089, 0.5299], ["Hf", 0.6438, 0.3927, 0.8969], ["O", 0.6365, 0.1149, 0.4846], ["Hf", 0.7992, 0.5354, 0.8206], ["Hf", 0.9952, 0.1098, 0.8227], ["O", 0.1468, 0.6654, 0.9676], ["La", 0.7084, 0.4917, 0.6668], ["O", 0.8011, 0.9392, 0.961], ["O", 0.2666, 0.8082, 0.5986], ["O", 0.5964, 0.768, 0.9521], ["O", 0.1226, 0.5801, 0.8737], ["O", 0.3542, 0.2871, 0.6022], ["Hf", 0.1557, 0.145, 0.9202], ["O", 0.7339, 0.2333, 0.9083], ["Hf", 0.1312, 0.1034, 0.7225], ["O", 0.0613, 0.7315, 0.743], ["O", 0.3395, 0.6981, 0.6986], ["O", 0.6808, 0.6503, 0.6147], ["O", 0.5317, 0.5041, 0.5249], ["Hf", 0.6787, 0.8089, 0.8341], ["Hf", 0.988, 0.6455, 0.6842], ["O", 0.8724, 0.982, 0.8078], ["O", 0.902, 0.308, 0.6953], ["O", 0.3956, 0.1873, 0.6771], ["O", 0.516, 0.7636, 0.8537], ["Hf", 0.7552, 0.7169, 0.9288], ["O", 0.8029, 0.497, 0.5611], ["O", 0.2135, 0.1999, 0.5181], ["O", 0.0877, 0.3249, 0.8998], ["Hf", 0.5663, 0.8027, 0.6393], ["O", 0.8405, 0.3171, 0.6171], ["O", 0.2201, 0.6051, 0.5721], ["O", 0.8632, 0.8712, 0.7319], ["O", 0.0323, 0.9981, 0.6713], ["O", 0.5277, 0.3397, 0.9487], ["O", 0.7707, 0.8598, 0.8861], ["O", 0.8333, 0.7265, 0.8029], ["O", 0.3971, 0.5586, 0.7877], ["Hf", 0.1436, 0.7535, 0.5484], ["O", 0.082, 0.9324, 0.5773], ["O", 0.0599, 0.8247, 0.8462], ["O", 0.7959, 0.4008, 0.771], ["O", 0.9664, 0.2825, 0.8328], ["Hf", 0.6357, 0.3242, 0.7599], ["O", 0.9026, 0.7674, 0.6402], ["O", 0.4513, 0.6917, 0.6037], ["O", 0.7135, 0.6464, 0.8692], ["Hf", 0.9081, 0.2855, 0.9042], ["O", 0.713, 0.5386, 0.9454], ["La", 0.7095, 0.0233, 0.5482], ["O", 0.1425, 0.0798, 0.8576], ["O", 0.4779, 0.2581, 0.7839], ["O", 0.5175, 0.26, 0.8716], ["Hf", 0.52, 0.1312, 0.8316], ["O", 0.6513, 0.8953, 0.7742], ["Hf", 0.7517, 0.0412, 0.9108], ["Hf", 0.2283, 0.9265, 0.831], ["Hf", 0.7082, 0.7484, 0.7329], ["Hf", 0.0151, 0.3681, 0.6511], ["O", 0.2693, 0.8406, 0.5123], ["Hf", 0.307, 0.341, 0.664], ["Hf", 0.1027, 0.4228, 0.8452], ["O", 0.5871, 0.4723, 0.7302], ["O", 0.0968, 0.9717, 0.7791], ["La", 0.2308, 0.4005, 0.5532], ["O", 0.4029, 0.5035, 0.6572], ["O", 0.631, 0.0937, 0.9693], ["O", 0.9773, 0.7155, 0.5496], ["O", 0.0323, 0.4842, 0.7082], ["O", 0.9906, 0.1723, 0.7581], ["O", 0.6354, 0.6601, 0.7875], ["O", 0.4912, 0.4996, 0.8882], ["Hf", 0.3058, 0.3167, 0.7817], ["O", 0.8383, 0.9119, 0.4947], ["O", 0.2912, 0.8221, 0.7853], ["Hf", 0.9681, 0.3646, 0.7555], ["O", 0.6763, 0.1538, 0.7899], ["O", 0.2831, 0.3681, 0.8468], ["O", 0.4846, 0.7485, 0.5165], ["O", 0.9354, 0.5364, 0.6328], ["O", 0.8799, 0.3656, 0.9695], ["O", 0.6929, 0.8674, 0.6786], ["Hf", 0.8507, 0.6534, 0.584], ["Hf", 0.4289, 0.1253, 0.6207], ["O", 0.4482, 0.9383, 0.6277], ["O", 0.1418, 0.6514, 0.4891], ["O", 0.1364, 0.3726, 0.7815], ["O", 0.2888, 0.4649, 0.9464], ["O", 0.5739, 0.68, 0.6958], ["O", 0.1419, 0.7302, 0.6616], ["O", 0.2482, 0.1598, 0.7652], ["O", 0.9424, 0.7309, 0.9383], ["O", 0.7954, 0.2572, 0.5175], ["O", 0.9045, 0.104, 0.8831], ["O", 0.9882, 0.0902, 0.5165], ["O", 0.3815, 0.021, 0.8431], ["O", 0.2599, 0.8212, 0.8847], ["O", 0.0513, 0.2712, 0.5878], ["Hf", 0.1101, 0.1154, 0.5589], ["O", 0.6143, 0.0078, 0.8677], ["Hf", 0.8947, 0.3554, 0.5526], ["O", 0.7406, 0.7023, 0.5277], ["Hf", 0.4379, 0.5601, 0.7228], ["O", 0.9685, 0.5061, 0.8069], ["O", 0.8229, 0.4325, 0.8766], ["Hf", 0.1741, 0.9291, 0.6334], ["O", 0.6619, 0.2829, 0.6964], ["O", 0.1986, 0.9974, 0.9491], ["O", 0.0276, 0.4365, 0.52]]}, "structure_after_r2scan": {"lattice_angstrom": [[11.336, 0.0, 0.0], [0.0, 11.336, 0.0], [0.0, 0.0, 30.505]], "sites_fractional": [["Ga", 0.9558, 0.9946, 0.4667], ["Ga", 0.2583, 0.2536, 0.4611], ["Ga", 0.0336, 0.5292, 0.4695], ["Ga", 0.2457, 0.7487, 0.4567], ["Ga", 0.507, 0.0216, 0.4681], ["Ga", 0.7294, 0.2302, 0.4613], ["Ga", 0.4706, 0.4673, 0.4702], ["Ga", 0.7726, 0.7636, 0.4719], ["As", 0.1216, 0.3773, 0.419], ["As", 0.3744, 0.121, 0.4178], ["As", 0.1123, 0.8848, 0.4204], ["As", 0.381, 0.6199, 0.4197], ["As", 0.6177, 0.3761, 0.4208], ["As", 0.8686, 0.1274, 0.4142], ["As", 0.619, 0.867, 0.4244], ["As", 0.8796, 0.6256, 0.4239], ["Ga", 0.0002, 0.252, 0.3714], ["Ga", 0.2445, 0.9975, 0.372], ["Ga", 0.9984, 0.7502, 0.3729], ["Ga", 0.2506, 0.4996, 0.3725], ["Ga", 0.5008, 0.2503, 0.3716], ["Ga", 0.7417, 0.992, 0.3732], ["Ga", 0.5015, 0.7491, 0.3733], ["Ga", 0.7501, 0.501, 0.3745], ["As", 0.125, 0.125, 0.3252], ["As", 0.375, 0.375, 0.3252], ["As", 0.125, 0.625, 0.3252], ["As", 0.375, 0.875, 0.3252], ["As", 0.625, 0.125, 0.3252], ["As", 0.875, 0.375, 0.3252], ["As", 0.625, 0.625, 0.3252], ["As", 0.875, 0.875, 0.3252], ["Ga", 0.0, 0.0, 0.2787], ["Ga", 0.25, 0.25, 0.2787], ["Ga", 0.0, 0.5, 0.2787], ["Ga", 0.25, 0.75, 0.2787], ["Ga", 0.5, 0.0, 0.2787], ["Ga", 0.75, 0.25, 0.2787], ["Ga", 0.5, 0.5, 0.2787], ["Ga", 0.75, 0.75, 0.2787], ["As", 0.125, 0.375, 0.2323], ["As", 0.375, 0.125, 0.2323], ["As", 0.125, 0.875, 0.2323], ["As", 0.375, 0.625, 0.2323], ["As", 0.625, 0.375, 0.2323], ["As", 0.875, 0.125, 0.2323], ["As", 0.625, 0.875, 0.2323], ["As", 0.875, 0.625, 0.2323], ["Ga", 0.0, 0.25, 0.1858], ["Ga", 0.25, 0.0, 0.1858], ["Ga", 0.0, 0.75, 0.1858], ["Ga", 0.25, 0.5, 0.1858], ["Ga", 0.5, 0.25, 0.1858], ["Ga", 0.75, 0.0, 0.1858], ["Ga", 0.5, 0.75, 0.1858], ["Ga", 0.75, 0.5, 0.1858], ["As", 0.125, 0.125, 0.1394], ["As", 0.375, 0.375, 0.1394], ["As", 0.125, 0.625, 0.1394], ["As", 0.375, 0.875, 0.1394], ["As", 0.625, 0.125, 0.1394], ["As", 0.875, 0.375, 0.1394], ["As", 0.625, 0.625, 0.1394], ["As", 0.875, 0.875, 0.1394], ["Ga", 0.0022, 0.9986, 0.0926], ["Ga", 0.2535, 0.2516, 0.0885], ["Ga", 0.0029, 0.4978, 0.0917], ["Ga", 0.2522, 0.7473, 0.0915], ["Ga", 0.493, 0.0078, 0.093], ["Ga", 0.7505, 0.2502, 0.0944], ["Ga", 0.503, 0.4954, 0.09], ["Ga", 0.7552, 0.7451, 0.0935], ["As", 0.1291, 0.3861, 0.0409], ["As", 0.3825, 0.128, 0.0385], ["As", 0.1211, 0.8695, 0.0447], ["As", 0.382, 0.6263, 0.0425], ["As", 0.6349, 0.367, 0.0436], ["As", 0.8736, 0.1263, 0.0489], ["As", 0.6259, 0.8765, 0.0536], ["As", 0.8757, 0.6202, 0.042], ["Ga", 0.9782, 0.268, 0.0032], ["Ga", 0.2704, 0.9686, 0.0003], ["Ga", 0.0141, 0.7296, 0.9952], ["Ga", 0.2349, 0.5396, 0.9925], ["Ga", 0.5468, 0.2241, 0.9905], ["Ga", 0.7346, 0.0059, 0.0072], ["Ga", 0.5046, 0.7718, 0.0025], ["Ga", 0.7745, 0.4724, 0.9947], ["Hf", 0.9765, 0.8295, 0.786], ["Hf", 0.4192, 0.85, 0.555], ["O", 0.638, 0.4399, 0.8267], ["O", 0.8276, 0.6179, 0.7082], ["O", 0.342, 0.3986, 0.7213], ["O", 0.3915, 0.8726, 0.9788], ["Hf", 0.5173, 0.5801, 0.8298], ["Hf", 0.7445, 0.1749, 0.6458], ["O", 0.606, 0.1425, 0.6076], ["Hf", 0.1112, 0.7304, 0.901], ["Hf", 0.3767, 0.3623, 0.9084], ["O", 0.0055, 0.1787, 0.9535], ["Hf", 0.8743, 0.9256, 0.661], ["Hf", 0.2301, 0.7937, 0.7263], ["O", 0.2486, 0.0628, 0.6028], ["O", 0.2415, 0.9507, 0.6981], ["O", 0.8018, 0.0721, 0.6963], ["O", 0.3428, 0.3765, 0.4867], ["O", 0.1896, 0.4505, 0.6333], ["La", 0.4509, 0.8896, 0.9063], ["O", 0.3101, 0.2098, 0.9289], ["O", 0.1501, 0.2466, 0.6791], ["Hf", 0.7618, 0.0159, 0.7555], ["Hf", 0.5896, 0.6356, 0.5518], ["Hf", 0.294, 0.6256, 0.6294], ["O", 0.8232, 0.0325, 0.6122], ["O", 0.6167, 0.8473, 0.5769], ["O", 0.4698, 0.002, 0.5283], ["Hf", 0.6472, 0.3961, 0.8977], ["O", 0.6352, 0.1121, 0.4831], ["Hf", 0.8027, 0.5309, 0.8196], ["Hf", 0.9976, 0.1116, 0.8207], ["O", 0.148, 0.6661, 0.9666], ["La", 0.7284, 0.4731, 0.6625], ["O", 0.7972, 0.9321, 0.959], ["O", 0.2696, 0.7996, 0.5965], ["O", 0.5958, 0.7665, 0.9504], ["O", 0.1235, 0.5848, 0.8723], ["O", 0.3541, 0.2802, 0.597], ["Hf", 0.1557, 0.1442, 0.9195], ["O", 0.7353, 0.2364, 0.9087], ["Hf", 0.1438, 0.1025, 0.7227], ["O", 0.0662, 0.7324, 0.7409], ["O", 0.342, 0.6862, 0.697], ["O", 0.6847, 0.6492, 0.6148], ["O", 0.5346, 0.4941, 0.5237], ["Hf", 0.685, 0.7988, 0.8313], ["Hf", 0.9958, 0.6405, 0.6833], ["O", 0.8756, 0.9841, 0.8032], ["O", 0.9059, 0.3236, 0.6951], ["O", 0.401, 0.1781, 0.6715], ["O", 0.5205, 0.7557, 0.8496], ["Hf", 0.7584, 0.7229, 0.9284], ["O", 0.7905, 0.4894, 0.566], ["O", 0.2051, 0.1921, 0.5152], ["O", 0.0895, 0.3248, 0.8988], ["Hf", 0.5722, 0.7967, 0.6377], ["O", 0.835, 0.3043, 0.6174], ["O", 0.2236, 0.5984, 0.5697], ["O", 0.868, 0.8666, 0.7293], ["O", 0.0378, 0.993, 0.6684], ["O", 0.5305, 0.3405, 0.9483], ["O", 0.7653, 0.8621, 0.8837], ["O", 0.8392, 0.7249, 0.7997], ["O", 0.4048, 0.5344, 0.7838], ["Hf", 0.1451, 0.7473, 0.5466], ["O", 0.085, 0.9223, 0.5756], ["O", 0.0611, 0.8259, 0.8446], ["O", 0.8002, 0.3938, 0.771], ["O", 0.9744, 0.2843, 0.8306], ["Hf", 0.6427, 0.3168, 0.7572], ["O", 0.9081, 0.761, 0.6379], ["O", 0.4556, 0.6856, 0.6015], ["O", 0.7244, 0.6458, 0.8683], ["Hf", 0.9099, 0.2862, 0.9033], ["O", 0.7157, 0.5406, 0.9442], ["La", 0.7131, 0.0129, 0.5449], ["O", 0.142, 0.079, 0.8569], ["O", 0.4837, 0.2636, 0.7829], ["O", 0.5163, 0.2612, 0.8706], ["Hf", 0.5194, 0.1334, 0.8307], ["O", 0.655, 0.8842, 0.7714], ["Hf", 0.7502, 0.0445, 0.9105], ["Hf", 0.2304, 0.9263, 0.8302], ["Hf", 0.7139, 0.739, 0.7305], ["Hf", 0.0249, 0.3631, 0.6506], ["O", 0.2731, 0.8311, 0.5103], ["Hf", 0.314, 0.3328, 0.66], ["Hf", 0.1082, 0.4253, 0.8451], ["O", 0.5978, 0.463, 0.7245], ["O", 0.1017, 0.9758, 0.7779], ["La", 0.2247, 0.3959, 0.5509], ["O", 0.4111, 0.4954, 0.6528], ["O", 0.6352, 0.0947, 0.9685], ["O", 0.9797, 0.7051, 0.5473], ["O", 0.0491, 0.4846, 0.7065], ["O", 0.0034, 0.1779, 0.7558], ["O", 0.644, 0.6464, 0.7858], ["O", 0.4939, 0.4993, 0.8869], ["Hf", 0.3151, 0.3311, 0.7807], ["O", 0.8382, 0.9025, 0.4914], ["O", 0.292, 0.8199, 0.7843], ["Hf", 0.9765, 0.3677, 0.7557], ["O", 0.6741, 0.1451, 0.7862], ["O", 0.2871, 0.3741, 0.847], ["O", 0.4921, 0.7379, 0.5151], ["O", 0.9429, 0.5292, 0.6309], ["O", 0.8826, 0.3675, 0.9686], ["O", 0.6988, 0.8618, 0.6768], ["Hf", 0.854, 0.6487, 0.5836], ["Hf", 0.4276, 0.1171, 0.6144], ["O", 0.4494, 0.931, 0.6242], ["O", 0.1408, 0.6471, 0.4866], ["O", 0.1451, 0.3808, 0.7809], ["O", 0.2916, 0.4682, 0.9453], ["O", 0.5749, 0.6792, 0.6954], ["O", 0.1472, 0.7263, 0.6594], ["O", 0.2582, 0.1705, 0.7627], ["O", 0.9448, 0.7354, 0.937], ["O", 0.7943, 0.2599, 0.5155], ["O", 0.9011, 0.107, 0.8795], ["O", 0.9809, 0.0802, 0.5169], ["O", 0.3821, 0.021, 0.8411], ["O", 0.2624, 0.822, 0.8835], ["O", 0.0488, 0.2677, 0.5862], ["Hf", 0.1061, 0.1095, 0.5577], ["O", 0.6113, 0.0184, 0.8694], ["Hf", 0.8886, 0.3526, 0.5534], ["O", 0.745, 0.692, 0.5262], ["Hf", 0.4474, 0.5494, 0.7178], ["O", 0.9723, 0.5068, 0.805], ["O", 0.8275, 0.4315, 0.8757], ["Hf", 0.1787, 0.9215, 0.6317], ["O", 0.6662, 0.2686, 0.694], ["O", 0.1946, 0.9962, 0.9484], ["O", 0.0173, 0.439, 0.5203]]}, "definitions": "The barrier for holes is the channel's valence edge less the insulator's, and that for electrons is the insulator's conduction edge less the channel's. By our own rule, the glass's valence edge passes over one filled level for every 20 anions, which in oxides usually puts it 0.2 to 0.7 eV under the highest, and with nitrogen can put it further. Its conduction edge passes over up to as many empty levels that are spread over fewer than ten atoms.", "run_times": ["r²SCAN and HSE06 on the channel's crystal in our DFT code (8 atoms): 46 s on 16 vCPUs (Intel Xeon).", "melt, quench and vibrations of the glass with PET-MAD, 6 runs (106 atoms): 1,339 to 1,938 s each on 4 vCPUs (AMD EPYC).", "r²SCAN relaxation of the glass in our DFT code, 6 runs (106 atoms): 173 to 441 s each on 16 vCPUs (AMD EPYC, Intel Xeon).", "levels of the glass in our DFT code, once with HSE06 and twice with dielectric-dependent PBE0, 6 runs (106 atoms): 516 to 2,639 s each on 16 vCPUs (AMD EPYC, Intel Xeon).", "melt and quench of the insulator on the channel with PET-MAD, 10 runs (224 atoms): 978 to 1,154 s each on 16 vCPUs (AMD EPYC, Intel Xeon).", "r²SCAN relaxation of the stack in our DFT code, 10 runs (224 atoms): 276 to 639 s each on 16 vCPUs (AMD EPYC, Intel Xeon)."]}